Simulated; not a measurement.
{"formula": "Sr2MnZrO6", "space_group": "Fm-3m", "property": "altermagnetism and spin splitting", "method": {"name": "r²SCAN+U (U = 1.7 eV on Mn)", "program": "dft", "known_error": "Its classing of a given order agreed with a second analysis for all 137 antiferromagnets in our tests, so it is as sure as the calculated order and structure."}, "notes": ["These values belong to the calculated collinear order, which may well not be the real one, and another order would have others.", "The remaining notes are on the crystal's structure and ground state.", "In our tests on oxides, the gap in r²SCAN with a U missed measured ones by 0.5 eV on average, and was about as often too wide as too narrow.", "r²SCAN+U can choose the wrong magnetic order, or give one to a crystal that really has none."], "caution": "The crystal's structure or ground state is in some doubt; see the notes after the results.", "structure": {"cell": {"a": 7.919}, "sites": [["Sr", "8c", 0.25, 0.25, 0.25], ["Mn", "4a", 0, 0, 0], ["Zr", "4b", 0.5, 0.5, 0.5], ["O", "24e", 0.2393, 0, 0]], "relaxed_in": "r²SCAN+U (U = 1.7 eV on Mn)", "starting_structure": "a calculated one from the Materials Project"}, "values": {"is_altermagnet": false, "largest_spin_moment_within_a_sphere_μB": 2.56}, "ground_state": {"method": "r²SCAN+U", "program": "dft", "energy_above_hull_meV_per_atom": 0, "magnetic_order": "antiferromagnetic"}, "notes_on_the_results": {"notes": ["In the calculated order, spins are opposed in 2/3 of the Mn–Mn pairs at 5.60 Å and in none at 7.92 Å. The real crystal's pattern can be another.", "It isn't an altermagnet, since a translation takes one spin's atoms to the other's, which makes the two spins' bands the same at every k-point. None of the orders that were searched is one.", "The remaining notes are on the crystal's structure and ground state.", "In rougher runs, whose k-points may differ, another magnetic order has nearly the lowest one's energy, and a gap in r²SCAN+U that is about 0.5 eV wider."]}}